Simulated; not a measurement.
{"formula": "RbIF4", "space_group": "C2/c", "property": "spin–orbit splittings at the band edges", "method": {"name": "r²SCAN with spin–orbit coupling", "program": "dft", "known_error": "In our tests on 11 semiconductors with no atom heavier than tellurium, r²SCAN's split-off energies were typically 5% under the measured ones (in Carrier and Wei, arXiv:cond-mat/0403409), while its gaps are usually too narrow, and its spin splittings have had only one test against measurement (Sakano et al., arXiv:1205.3005)."}, "notes": ["The bands, and so the gap, were made self-consistent with spin–orbit coupling, with no atom moved.", "The crystal has an inversion, which with time reversal keeps every level twofold, so no band's spins are split.", "Coordinates of k are in the reciprocal axes of the conventional cell.", "The remaining notes are on the crystal's structure and ground state.", "The gap of a halide in r²SCAN is typically 25 to 35% too narrow, by our tests."], "caution": "The crystal's structure or ground state is in some doubt; see the notes after the results.", "structure": {"cell": {"a": 10.698, "b": 4.763, "c": 9.466, "beta": 97.92}, "sites": [["Rb", "4e", 0, 0.245, 0.25], ["I", "4c", 0.25, 0.25, 0], ["F", "8f", 0.0611, 0.2458, 0.9272], ["F", "8f", 0.2743, 0.4514, 0.3533]], "relaxed_in": "r²SCAN", "starting_structure": "a calculated one from the Alexandria database"}, "values": {"r²SCAN_gap_without_the_coupling_eV": 3.57, "r²SCAN_gap_with_the_coupling_eV": 3.52, "valence_top_at": "near k = (0, 0.58, 0)", "conduction_bottom_at": "zone-boundary point k = (1, 0, 0)", "valence_spin_splitting_meV": 0, "valence_spin_splitting_coefficient_α_eV_Å": 0, "conduction_spin_splitting_meV": 0, "conduction_spin_splitting_coefficient_α_eV_Å": 0}, "ground_state": {"method": "r²SCAN", "program": "dft", "energy_above_hull_meV_per_atom": 26, "magnetic_order": "none"}, "notes_on_the_results": {"notes": ["Without the coupling, neither edge is a threefold level that lies clear of the other bands, so no split-off energy is given.", "The remaining notes are on the crystal's structure and ground state.", "The crystal's relaxation moved far from the starting structure."]}, "run_times": {"this_property": ["r²SCAN+SOC single point with band energies (12 atoms, 50 k-points, with a search for the band edges over many further k-points): 8 s on 16 vCPUs (AMD EPYC)."]}}